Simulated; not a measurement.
{"formula": "Zr5SnSb3", "space_group": "P6_3/mcm", "property": "Bader charges", "method": {"name": "r²SCAN, with Bader's analysis of the density", "program": "our DFT code", "known_error": "In our tests on over 100 crystals, our DFT code's and VASP's mean charges of an element differed by 0.01 e in the median, and by about 0.3 e at most, in perchlorates, where our DFT code's match a calculation with all the electrons."}, "notes": ["Sites are numbered by element in the order of the structure's list, and are given only where an element's atoms differ by 0.05 e or more.", "A Bader charge is not an oxidation state: in a salt it's usually smaller, and in an alloy it also counts how the atoms share the space.", "Our own script averages the atoms' charges, and gives any maximum of the density on a bond between two like atoms of a non-metal or metalloid to those atoms.", "Electrons between the atoms, as in an electride, count as an atom's unless the density has a maximum there.", "The values leave out spin–orbit coupling."], "values": {"mean_charges_e": {"Zr": 1.13, "Sn": -1.04, "Sb": -1.53}, "charges_of_unlike_sites_e": {"Zr1": 0.96, "Zr2": 1.24}, "mean_basin_volumes_Å3": {"Zr": 16.8, "Sn": 25.0, "Sb": 29.9}}, "structure": {"cell": {"a": 8.817, "c": 5.913}, "sites": [["Zr", "4d", "1/3", "2/3", 0], ["Zr", "6g", 0.2813, 0, 0.25], ["Sn", "2b", 0, 0, 0], ["Sb", "6g", 0.612, 0, 0.25]], "relaxed_in": "r²SCAN", "starting_structure": "a calculated one from the Open Quantum Materials Database"}, "ground_state": {"method": "r²SCAN", "program": "our DFT code", "energy_above_hull_meV_per_atom": 33, "magnetic_order": "none"}, "run_times": {"this_property": ["Our DFT code, r²SCAN single point with Bader charges (18 atoms, 324 k-points): 15 s on 16 vCPUs (AMD EPYC)."]}}